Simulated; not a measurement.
{"formula": "KFe3(HPO4)2(H2PO4)F2", "space_group": "C2/c", "property": "effective masses", "method": {"name": "r²SCAN+U without spin–orbit coupling or phonons, as the bare bands' conductivity masses, averaged over each edge's carriers at 300 K", "program": "The DFT code and BoltzTraP2 26.3.1"}, "notes": ["A carrier's mass is the harmonic mean over directions.", "The distance to the next band is the least at one k-point, among the states within 0.1 eV of the edge.", "The moments are held in their order, which a real crystal may have lost at 300 K. Another order, even of nearly the same energy, can halve or double a heavy mass.", "Values are capped at 50 mₑ. A heavier mass is only rough, and the interpolation's noise can make it far too light.", "These masses can depend strongly on the U, and with the same U two codes differed by a quarter in one of our tests. Real carriers in such a crystal may hop as small polarons, which are left out.", "The remaining notes are on the crystal's structure and ground state.", "In our tests on oxides, the gap in r²SCAN with a U missed measured ones by 0.5 eV on average, and was about as often too wide as too narrow.", "r²SCAN+U can choose the wrong magnetic order, or give one to a crystal that really has none."], "caution": "Some of these results are doubtful; see the notes after them.", "structure": {"cell": {"a": 20.056, "b": 7.626, "c": 7.55, "beta": 103.58}, "sites": [["K", "4e", 0, 0.1375, 0.25], ["Fe", "4c", 0.25, 0.25, 0], ["Fe", "8f", 0.1577, 0.4748, 0.3071], ["H", "8f", 0.0784, 0.268, 0.97], ["H", "8f", 0.1365, 0.0782, 0.2284], ["P", "4e", 0, 0.6296, 0.25], ["P", "8f", 0.1757, 0.1326, 0.5808], ["O", "8f", 0.0306, 0.2381, 0.9104], ["O", "8f", 0.0577, 0.4771, 0.7091], ["O", "8f", 0.1199, 0.0031, 0.6238], ["O", "8f", 0.141, 0.2182, 0.4004], ["O", "8f", 0.1952, 0.2647, 0.7363], ["O", "8f", 0.2385, 0.025, 0.5639], ["F", "8f", 0.1576, 0.3607, 0.0513]], "relaxed_in": "r²SCAN+U (U = 2.5 eV on Fe)", "starting_structure": "a measured one from the Crystallography Open Database"}, "values": {"electron_mass_mₑ": "over 50", "electron_masses_by_direction_mₑ": {"along b": 28, "at 26° from [101]": "over 50", "at 24° from [10−1]": "over 50"}, "electron_density_of_states_mass_mₑ": 13, "effective_density_of_conduction_states_at_300_K_per_cm3": 1.1e+21, "conduction_bottom_at": "Γ", "distance_to_the_next_conduction_band_of_its_spin_eV": 0.26, "hole_mass_mₑ": "over 50", "hole_masses_by_direction_mₑ": {"along c": "over 50", "along b": "over 50", "normal to the bc plane": "over 50"}, "hole_density_of_states_mass_mₑ": 19, "effective_density_of_valence_states_at_300_K_per_cm3": 2.1e+21, "valence_top_at": "Γ", "distance_to_the_next_valence_band_of_its_spin_eV": 0.08}, "ground_state": {"method": "r²SCAN+U", "program": "dft", "energy_above_hull_meV_per_atom": 0, "magnetic_order": "antiferromagnetic"}, "notes_on_the_results": {"notes": ["Electrons, whose edge lies at Γ: 27.6 mₑ along b, 130 at 26° from [101] and 270 at 24° from [10−1], with a harmonic mean of 63. Their density-of-states mass, with all bands and valleys, is 12.6 mₑ. At the edge's own wavevector, the next band of its spin lies 0.29 eV higher. Among the states within 0.1 eV of the edge, that vertical distance falls to about 0.26 eV.", "Holes, whose edge lies at Γ: 110 mₑ along c, 190 along b and 29000 normal to the bc plane, with a harmonic mean of 210. Their density-of-states mass, with all bands and valleys, is 19.4 mₑ. At the edge's own wavevector, the next band of its spin lies 0.10 eV lower. Among the states within 0.1 eV of the edge, that vertical distance falls to about 0.08 eV."], "on_the_method": {"known_error": "We have no test on magnets or on bands as narrow as its electrons' and holes', whose masses depend strongly on the functional and the U, and whose real carriers often hop as small polarons."}}, "run_times": {"this_property": ["r²SCAN+U single point with band energies, 4 runs (50 atoms, 75 k-points, spin-polarised): from 76 s (bands at 50 k-points) to 3.1 min (bands at 320 k-points) on 16 vCPUs (AMD EPYC), summing to 8.7 min.", "BoltzTraP2, band interpolation and Boltzmann transport (50 atoms, 18 bands, 50 irreducible k-points): 6 s on 4 vCPUs (AMD EPYC).", "Together these used 2.3 vCPU-hours."]}}